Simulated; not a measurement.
{"formula": "Bi6AsO12", "space_group": "R-3", "property": "optical response and colour of a metal", "method": {"name": "r²SCAN", "program": "dft", "known_error": "In our tests on 21 metals, its reflectance near 633 nm missed the measured one by 4 percentage points in the median, but by 19 to 28 in copper, TiN and AuAl₂, and in an earlier test by 38 in VN."}, "notes": ["The spectrum is that of independent particles, without local fields or spin–orbit coupling. The free electrons' damping isn't calculated, but taken as 0.1 eV. The transitions between bands are smeared by 0.1 eV, and their lifetimes, which would smooth peaks and dips, are left out.", "A reflectance is a flat surface's at normal incidence, and the colour is that of its mirror reflection in daylight. They and ε are means over polarisations. The film is free-standing and has that mean ε, and the sunlight is AM1.5G. The sphere is far smaller than the wavelength, and a value for a range is a mean over photon energy.", "The lowest plasmon is taken as the first energy at which ε₁ rises through zero with an ε₂ under 2, or under 5 if that zero is sharp. The strongest peak of energy loss can lie far higher."], "values": {"unscreened_plasma_energy_of_free_electrons_eV": 1.51, "polarisation_of_plasmon_and_onset": "across c", "lowest_plasmon_eV": 0.82, "interband_onset_eV": null, "width_of_clear_window_above_plasmon_eV": 0.0, "reflectance_percent": {"450 nm": 20, "550 nm": 18, "633 nm": 15, "650 nm": 15}, "permittivity_at_633_nm": {"ε1": 5.2, "ε2": 0.52}, "interband_ε2": {"0.5 eV": 5.4, "0.75 eV": 1.8, "1 eV": 1.0, "1.25 eV": 1.3, "1.5 eV": 1.2, "2 eV": 0.44, "3 eV": 0.5, "5 eV": 5.8}, "colour_CIELAB": {"L*": 49, "a*": -1, "b*": -5, "C*": 5}, "sunlight_absorbed_by_an_opaque_piece_percent": 82, "daylight_through_a_10_nm_film_percent": 88, "width_of_hyperbolic_range_eV": 0.0, "absorption_of_a_small_sphere_in_water_um2_per_um3": {"400 to 700 nm": 1.4, "700 to 1350 nm": 3.0}, "mean_interband_ε2_from_800_to_2500_nm": 1.7}, "structure": {"cell": {"a": 10.221, "c": 9.262}, "sites": [["Bi", "18f", 0.0488, 0.244, 0.6619], ["As", "3a", 0, 0, 0], ["O", "18f", 0.0404, 0.2073, 0.3914], ["O", "18f", 0.0426, 0.1693, 0.889]], "relaxed_in": "r²SCAN", "starting_structure": "a calculated one from the Alexandria database"}, "ground_state": {"method": "r²SCAN", "program": "dft", "energy_above_hull_meV_per_atom": 111, "magnetic_order": "none"}, "notes_on_the_results": {"notes": ["The free electrons' plasma energy is 1.51 eV (1.5 across c and 1.6 along c). The plasmon is given for light polarised across c, since no other principal axis has a lower one. With the transitions between bands, the lowest plasmon lies at 0.82 eV, where that polarisation's ε₁ rises through zero and ε₂, with the free electrons' part, is 1.7. By axis, the lowest plasmons are: 0.82 eV across c and none under 8 eV (a zero at 0.64 eV is too damped) along c.", "Up to 8 eV, the mean ε₂ of the transitions between bands has local peaks of 1.9 at 1.2 eV, 0.58 at 2.4 eV and 7.1 at 6.4 eV. For light polarised across c, the ε₂ of the transitions between bands is already over 1 at 0.3 eV, the lowest energy that is looked at, so no onset is given. But it falls under 1 higher up. Counting only energies below 5 eV, it stays there longest from 1.59 eV, and that stretch ends at 3.09 eV. It is over 1 at the plasmon, so no clear window, in which it would stay under 1, opens there.", "Between 0.5 and 5 eV, a small sphere of it in water absorbs with its most prominent peak at 0.72 eV, where its cross-section for each volume is 15 μm² per μm³ and ε is −2.0 + 3.1i for the polarisation that absorbs most. By 5 eV that cross-section has risen further, to 27. The sphere's plasmon needs ε₁ near −3.5 and a small ε₂.", "From 0.64 eV to 0.82 eV, ε₁ is negative for one polarisation and positive for another. But to count as hyperbolic it has to be larger in size than ε₂ in both, and no such range is 0.05 eV wide. Within that stretch it comes nearest at 0.73 eV, where ε is −1.8 + 2.9i across c and 1.4 + 2.0i along c.", "The remaining notes are on the crystal's structure and ground state.", "The ground state's Fermi level lies about 0.2 eV below a gap of about 2.8 eV, with 1 hole between them for every 19 atoms."]}, "run_times": {"this_property": ["r²SCAN single point with independent-particle optics (19 atoms, 250 k-points, 175 bands, k·p interpolation between the k-points): 28 s on 16 vCPUs (AMD EPYC)."]}}